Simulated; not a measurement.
{"formula": "KMgF3", "space_group": "Pm-3m", "property": "the elastic constants, and the bulk, shear and Young's moduli", "method": {"name": "small strains, starting from the crystal as relaxed in BLYP", "program": "our DFT code", "run_in": "BLYP", "as_run": ["Our DFT code strained the relaxed crystal, in BLYP."], "in_general": "The cell is strained slightly along each independent direction, its atoms are relaxed, and the elastic constants are read from the stresses, in the ground state's own method and magnetic order. The moduli are Hill's means for a dense polycrystal at 0 K. They say how a perfect crystal gives at first, and nothing of when it yields or breaks. Our DFT code, VASP or ABINIT gives the forces and stresses, and our own scripts fit the constants to them. Outside our DFT code they also relax the atoms, and they correct VASP's stress for its cutoff."}, "notes": ["Our DFT code strained the relaxed crystal, in BLYP."], "structure": {"cell": {"a": 4.075}, "sites": [["K", "1a", 0, 0, 0], ["Mg", "1b", 0.5, 0.5, 0.5], ["F", "3c", 0, 0.5, 0.5]], "relaxed_in": "BLYP", "starting_structure": "a measured one from the Crystallography Open Database"}, "values": {"bulk_modulus_in_GPa": 65, "shear_modulus_in_GPa": 41, "Young's_modulus_in_GPa": 102}, "notes_on_the_results": {"notes": ["Elastic constants in GPa (atoms relaxed under strains of about 1%): C₁₁ = 116, C₁₂ = 39.4, C₄₄ = 43.4.", "A polycrystal, by Hill's mean: bulk modulus 64.9 GPa, shear modulus 41.2 GPa, Young's modulus 102 GPa, Poisson's ratio 0.24."]}, "run_times": {"this_calculation": ["Our DFT code, BLYP relaxation in a fixed cell for the elastic constants, 2 runs (5 atoms, 256 k-points, 1 step): 1 s each on 4 vCPUs (AMD EPYC)."]}}